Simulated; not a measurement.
{"formula": "Y6BiSb2As3", "space_group": "C2/m", "property": "optical response and colour of a metal", "method": {"name": "r²SCAN+rVV10", "program": "dft", "known_error": "In our tests on 21 metals, its reflectance near 633 nm missed the measured one by 4 percentage points in the median, but by 19 to 28 in copper, TiN and AuAl₂, and in an earlier test by 38 in VN."}, "notes": ["The spectrum is that of independent particles, without local fields or spin–orbit coupling. The free electrons' damping isn't calculated, but taken as 0.1 eV. The transitions between bands are smeared by 0.1 eV, and their lifetimes, which would smooth peaks and dips, are left out.", "A reflectance is a flat surface's at normal incidence, and the colour is that of its mirror reflection in daylight. They and ε are means over polarisations. The film is free-standing and has that mean ε, and the sunlight is AM1.5G. The sphere is far smaller than the wavelength, and a value for a range is a mean over photon energy. The dip is the lowest clear local minimum from 390 to 750 nm, and its place is only rough.", "The lowest plasmon is taken as the first energy at which ε₁ rises through zero with an ε₂ under 2, or under 5 if that zero is sharp. The strongest peak of energy loss can lie far higher. Over 8 eV ε₁ often grazes zero, so the plasmon can be many eV wide, and another zero could have counted. Its energy hasn't been tested against measurement."], "values": {"unscreened_plasma_energy_of_free_electrons_eV": 2.24, "least_unscreened_plasma_energy_over_polarisations_eV": 2.17, "polarisation_of_plasmon_and_onset": "none, as they are those of the mean ε", "lowest_plasmon_eV": 15.65, "interband_onset_eV": null, "reflectance_percent": {"450 nm": 36, "550 nm": 35, "633 nm": 37, "650 nm": 37}, "permittivity_at_633_nm": {"ε1": 7.6, "ε2": 11}, "dip_in_reflectance": {"wavelength_nm": 500, "reflectance_percent": 34}, "interband_ε2": {"0.5 eV": 4.8, "0.75 eV": 3.4, "1 eV": 8.8, "1.25 eV": 14, "1.5 eV": 13, "2 eV": 10, "3 eV": 11, "5 eV": 9.8}, "colour_CIELAB": {"L*": 66, "a*": 2, "b*": 0, "C*": 2}, "sunlight_absorbed_by_an_opaque_piece_percent": 62, "daylight_through_a_10_nm_film_percent": 40, "width_of_hyperbolic_range_eV": 0.0, "absorption_of_a_small_sphere_in_water_um2_per_um3": {"400 to 700 nm": 11, "700 to 1350 nm": 5.0}, "mean_interband_ε2_from_800_to_2500_nm": 8.7}, "structure": {"cell": {"a": 18.581, "b": 4.228, "c": 8.538, "beta": 104.02}, "sites": [["Y", "4i", 0.1634, 0, 0.5924], ["Y", "4i", 0.1719, 0, 0.0747], ["Y", "4i", 0.4961, 0, 0.2632], ["Bi", "2a", 0, 0, 0], ["Sb", "4i", 0.3335, 0, 0.667], ["As", "2c", 0, 0, 0.5], ["As", "4i", 0.3335, 0, 0.1672]], "relaxed_in": "r²SCAN+rVV10", "starting_structure": "a calculated one from the Alexandria database"}, "ground_state": {"method": "r²SCAN+rVV10", "program": "dft", "energy_above_hull_meV_per_atom": 24, "magnetic_order": "none"}, "notes_on_the_results": {"notes": ["The free electrons' plasma energy is 2.24 eV (2.3 at 43° from a, 2.3 along b and 2.2 at 29° from c). The mean ε₁ first rises through zero at 0.55 eV, but with an ε₂ of 6.9 that is too damped to count as a plasmon. The lowest zero that is sharp, or has little loss, is the plasmon at 15.65 eV.", "Up to 8 eV, the mean ε₂ of the transitions between bands has local peaks of 14 at 1.4 eV and 13 at 3.2 eV. It is already over 1 at 0.3 eV, the lowest energy that is looked at, so no onset is given. A clear window, in which it stays under 1 just above the plasmon, is looked for only where the plasmon lies under 5 eV.", "At 633 nm, depending on the polarisation, the reflectance runs from 35 to 40%, a contrast of 5 points.", "Between 0.5 and 5 eV, a small sphere of it in water absorbs with its most prominent peak at 0.50 eV, where its cross-section for each volume is 7.4 μm² per μm³ and ε is −2.6 + 4.1i for the polarisation that absorbs most. By 5 eV that cross-section has risen further, to 43. The sphere's plasmon needs ε₁ near −3.5 and a small ε₂.", "From 5.23 eV to 5.29 eV, ε₁ is negative for one polarisation and positive for another. But to count as hyperbolic it has to be larger in size than ε₂ in both, and no such range is 0.05 eV wide. Within that stretch it comes nearest at 5.26 eV, where ε is −0.24 + 11i at 36° from c and 0.17 + 9.7i along b."]}, "run_times": {"this_property": ["r²SCAN+rVV10 single point with independent-particle optics (12 atoms, 200 k-points, 100-point k-mesh for the optics, 198 bands, k·p interpolation between the k-points): 78 s on 16 vCPUs (AMD EPYC)."]}}